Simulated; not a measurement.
{"material": "amorphous Ti₅₀Hf₂₅La₂₅ oxide", "nominal_atomic_percent": {"Hf": 8.7, "La": 8.7, "O": 65.22, "Ti": 17.39}, "how_its_cells_were_made": "The learned potential PET-MAD-S 1.6 cooled 6 melts of about 100 atoms (starting temperature 3700 to 4400 K) at 82 to 96 K/ps, with its pressure corrected to DFT's, to 45% of their starting temperature, and then to 300 K in a few ps. VASP, in r²SCAN+rVV10 without spin, then relaxed each glass's atoms and volume at 0 K. Springs kept the hot anions from pairing. So fast a quench leaves more disorder than a real glass has, and the composition may really crystallise or unmix.", "cell": "Number 1 of 5. One cell's values scatter about the glass's.", "atoms_in_the_cell": {"Hf": 9, "La": 8, "O": 64, "Ti": 17}, "structure": {"method": "A learned potential's quench, last relaxed in r²SCAN+rVV10 by our DFT code.", "cubic_cell_side_angstrom": 10.903, "positions_angstrom": {"Hf": [[6.51, 9.73, 10.06], [1.15, 7.19, 1.01], [6.61, 6.01, 10.32], [10.22, 7.49, 4.35], [3.62, 2.33, 6.52], [4.74, 5.01, 4.89], [2.17, 1.32, 3.15], [1.56, 4.08, 0.72], [5.76, 0.13, 6.96]], "La": [[6.68, 7.75, 3.26], [7.09, 7.65, 7.06], [8.66, 10.51, 5.04], [0.62, 3.8, 5.84], [4.55, 1.96, 10.82], [8.3, 2.77, 10.57], [7.98, 4.36, 4.13], [1.08, 10.85, 6.66]], "O": [[7.39, 10.47, 8.26], [6.22, 2.01, 1.74], [8.88, 9.67, 10.17], [0.56, 0.5, 9.36], [0.02, 9.51, 4.75], [8.75, 3.92, 1.79], [5.19, 9.52, 8.41], [6.48, 6.1, 5.2], [1.81, 5.88, 10.36], [4.82, 10.32, 0.25], [4.71, 8.76, 2.59], [9.84, 9.87, 7.23], [9.08, 6.26, 3.2], [5.18, 5.75, 2.96], [4.71, 6.33, 0.02], [3.56, 0.01, 7.07], [7.65, 3.24, 8.3], [6.91, 7.83, 9.6], [1.31, 3.01, 2.45], [5.23, 3.87, 6.54], [3.63, 7.24, 8.02], [2.45, 5.97, 1.97], [0.6, 6.36, 5.36], [10.03, 3.18, 3.89], [1.87, 5.43, 7.45], [2.13, 1.48, 5.08], [9.97, 7.42, 0.56], [9.19, 6.58, 7.59], [1.72, 2.3, 7.52], [6.38, 9.61, 5.78], [4.11, 4.44, 8.84], [8.96, 4.11, 6.3], [10.77, 2.84, 0.27], [7.4, 6.5, 1.24], [2.23, 9.53, 9.17], [2.13, 8.7, 6.55], [0.06, 9.84, 0.93], [0.08, 5.35, 1.35], [6.13, 3.88, 10.29], [2.21, 10.16, 3.02], [2.43, 8.77, 0.71], [10.18, 1.57, 6.1], [8.66, 5.21, 10.22], [5.82, 3.39, 3.97], [2.09, 3.05, 9.96], [7.29, 9.47, 1.2], [6.81, 5.54, 8.25], [3.04, 3.84, 5.27], [3.57, 6.61, 5.23], [6.91, 0.34, 3.49], [6.97, 0.79, 10.61], [2.41, 0.65, 0.68], [3.62, 3.78, 1.15], [9.28, 9.25, 2.82], [10.46, 3.82, 8.39], [9.38, 1.54, 8.7], [4.09, 0.95, 2.65], [0.64, 7.89, 2.82], [7.47, 1.34, 6.28], [0.13, 0.8, 2.98], [8.5, 8.13, 5.15], [8.93, 1.23, 1.62], [5.05, 1.94, 8.22], [4.95, 1.29, 5.37]], "Ti": [[2.2, 6.89, 6.28], [7.3, 0.51, 1.62], [1.45, 10.4, 10.66], [9.23, 9.01, 0.96], [2.96, 5.75, 8.89], [0.41, 9.82, 2.97], [3.72, 9.82, 1.67], [0.62, 2.44, 9.12], [3.42, 9.16, 7.95], [9.19, 10.62, 8.67], [8.85, 5.02, 8.19], [10.3, 2.5, 2.27], [5.56, 1.62, 3.59], [9.13, 5.66, 1.24], [5.83, 3.76, 8.29], [8.79, 2.33, 7.02], [4.13, 5.51, 1.52]]}}, "density": {"method": "The volume that VASP's r²SCAN+rVV10 gave after the learned potential's quench.", "known_error": "It was 4% from the measured density (root mean square) in 45 oxide glasses and dense films.", "g_per_cm3": 5.84}, "thermal_conductivity": {"method": "Calculated by the harmonic theory of Allen and Feldman, in r²SCAN+rVV10 without spin, by our plane-wave PAW DFT code. That relaxed the cell's atoms again at its volume, to 0.003 eV/Å, and found its force constants by perturbation theory, at 500 eV and Γ. They were interpolated to 4×4×4 wavevectors, with the long-ranged forces of the Born charges. A mode's diffusivity sums its couplings to the others by the heat flux, and we gave that sum's delta function a Gaussian's standard deviation of 1.1 meV, which is four spacings of the lower half of the modes. The modes have Bose–Einstein statistics, and the structure is frozen at every temperature. Anharmonicity, the long free paths of sound waves, any electrons' heat and a film's interfaces are left out.", "known_error": "It usually reads low, and it failed its check on films. For about 55 bulk oxide glasses at room temperature, it gave a median 0.8 of the measured value, and 0.65 to 1.1 for eight in ten. About a quarter of those were measured as diffusivities, which we multiplied by our own heat capacities. For 19 oxide and nitride films the median was 0.8 too, but that range was 0.5 to 1.6, and it predicted the changes between one laboratory's films no better than assuming none. In–Zn and In–Ga–Zn oxides read 0.45 to 0.75, and no oxide of Hf or Zr could be checked. Other temperatures are nearly unchecked, and the cold values can be much lower still, as Si₃N₄'s was at 100 K.", "at_300_k_w_per_m_k": 0.851, "along_x_y_and_z_at_300_k_w_per_m_k": [0.914, 0.834, 0.806], "by_temperature_w_per_m_k": {"100 K": 0.415, "150 K": 0.58, "200 K": 0.701, "250 K": 0.788, "300 K": 0.851, "400 K": 0.931, "500 K": 0.976, "600 K": 1.0}}, "dielectric_response": {"method": "Perturbation theory in r²SCAN+rVV10 by our DFT code, on a shifted 2×2×2 mesh, with the ions' part from the harmonic modes at Γ. One soft mode can dominate that part in a cell.", "known_error": "These weren't themselves checked against measurements. In 356 oxide cells both constants were a median 2% above those of a method in VASP, whose static constant erred by about 25% against measured oxides. That one was 1.6 to 1.8 times too high for five of nine films with much La or Zr, and only 0.4 to 0.6 of the four highest measured constants, those of Nb₂O₅, SrTa₂O₆, LaLuO₃ and a bismuth borate.", "electronic_dielectric_constant": 4.57, "static_dielectric_constant": 28.0, "mean_born_charges_e": {"Hf": 5.15, "La": 4.39, "O": -2.54, "Ti": 4.75}}, "notes_on_the_results": {"remarks": ["One melt gave no quench. The run was lost."]}, "run_times": ["r²SCAN+rVV10 relaxation, perturbation theory with a field and Allen–Feldman sums in our DFT code (98 atoms): 652 s on 16 vCPUs (AMD EPYC)."]}